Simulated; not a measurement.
{"material": "Rh₂Sb on AlN(10-10)", "family": "contacts to nitride semiconductors", "design": {"semiconductor": "AlN", "face": "(10-10)", "contact": "Rh2Sb"}, "name": "Rh₂Sb on AlN(10-10)", "semiconductor": "AlN", "semiconductor_face": "(10-10)", "contact": "Rh2Sb", "contact_structure": "relaxed from COD 7222905", "contact_space_group": "Pnma", "spin": "none, so any magnetic order is left out", "terminating_element": null, "segregated_element": null, "method": "Periodic cells of alternating semiconductor and contact, each with two interfaces and its own orientation of the contact, which takes the strain. The learned potential PET-MAD chose each cell's endings and arrangement. Our DFT code then relaxed all but the semiconductor's middle in r²SCAN (PAW, 480 eV). A barrier joins r²SCAN's Fermi level to the bulk's HSE06 band edges through the electrostatic potential in that middle, with spin–orbit coupling in the valence edge. It and the interface energy are means of the cell's two interfaces. The interface energy is against the bulk semiconductor and the strained contact, whose strain energy is the learned potential's, at the chemical potentials given, which are in the middle of any range that is left free, and against the pure element for any added atoms. That with no reservoir has each cell at the potentials that favour it least, of those that the two crystals allow. A relaxation has settled once its forces are under 0.12 eV/Å and the next step promises under 0.03 eV, or once they are under 0.35 eV/Å and two steps have gained under 0.03 eV.", "check_against_measurements": {"summary": "This method failed its comparison with measurements on such contacts. Against published electron barriers of 13 contacts on GaN and AlN, it was 1.16 eV off (root mean square), though studies of n-type and p-type layers differ by more than that among themselves. Within one study, the difference between two contacts was 1.00 eV off, which is worse than the 0.42 eV of predicting none. AlGaN₂, BN, most compounds and interface energies are unchecked. That comparison came before the search was made to favour stoichiometric faces, and a rerun of most of its cases was still worse than predicting none. The calculated gaps of GaN and AlN are 3.15 and 5.61 eV, against a measured 3.43 (Liu et al., MRS Proceedings) and 6.02 (Physical Review B 82, 075208, 2010). So these values are this method's, and aren't known to be a real contact's.", "properties": {}}, "notes": ["with one cell, the barrier is that of the arrangement found, and another search could give a different one", "every interface is clean and at 0 K; the search lets the outer 3 to 4 Å of each crystal mix, which for a reactive metal can take up most or all of the contact, as that may be only 11 Å thick", "the search is short and can miss the lowest arrangement, and the barriers have no image lowering or band bending", "the k-mesh is shifted to leave out the zone's centre, so states at a band's very edge aren't sampled; a negative barrier means that the Fermi level lies in the band, and its size is rough", "VASP supplied the band edges' small steps from the k-mesh to the true extrema, and the spin–orbit shift", "in choosing the cells, any more or less N than a stoichiometric face has was priced at whichever end of the semiconductor's range of chemical potentials favours it least"], "electron_barrier_eV": 3.07, "hole_barrier_eV": 2.54, "hse06_band_gap_eV": 5.61, "interface_energy_J_per_m2": 2.17, "interface_energy_with_no_reservoir_J_per_m2": 2.31, "values_are": "means over the cells", "cells_without_a_result": 0, "barrier_standard_error_eV": 0.27, "barrier_standard_error_is": "from the 0.27 eV by which such a contact's cells usually scatter", "chemical_potentials_against_the_elements_eV": {"Al": -1.63, "N": -1.63, "Rh": -0.28, "Sb": -0.55}, "cells": [{"contact_face": "(010)", "contact_strains_percent": [6.2, -5.6], "area_angstrom2": 46.3, "formula": "Al54N54Rh29Sb16", "electron_barrier_eV": 3.07, "hole_barrier_eV": 2.54, "interface_energy_J_per_m2": 2.17, "rough_electron_barriers_at_the_semiconductors_upper_and_lower_faces_from_the_field_in_its_middle_eV": [2.87, 3.26], "k_mesh": [6, 4, 1], "largest_force_eV_per_angstrom": 0.078, "relaxation_settled": true, "thickest_mixed_layer_angstrom": 0.0, "contact_atoms": 45, "contact_atoms_over_3.6_angstrom_from_the_semiconductors": 35, "structure_from_the_learned_potential": {"lattice_angstrom": [[3.106, 4.974, 0.0], [-6.212, 4.974, 0.0], [-3.258, 1.682, 41.124]], "species": ["Rh", "Rh", "Rh", "Rh", "Sb", "Sb", "Sb", "Sb", "Rh", "Rh", "Rh", "Rh", "Al", "N", "N", "N", "Al", "Al", "Al", "Al", "Al", "N", "N", "N", "N", "N", "N", "Al", "Al", "Al", "N", "N", "N", "Al", "Al", "Al", "Al", "N", "Al", "N", "Al", "N", "Al", "N", "Al", "N", "Al", "N", "Al", "N", "Al", "N", "Al", "N", "Al", "N", "Al", "N", "Al", "N", "Al", "N", "Al", "N", "Al", "N", "Al", "N", "Al", "N", "Al", "N", "Al", "N", "Al", "N", "Al", "N", "Al", "N", "Al", "N", "Al", "N", "Al", "N", "Al", "N", "Al", "N", "Al", "N", "Al", "N", "Al", "N", "Al", "Al", "Al", "N", "N", "N", "Al", "N", "N", "N", "Al", "Al", "N", "Al", "Al", "Al", "N", "N", "N", "Al", "N", "Al", "N", "Al", "Rh", "Sb", "Sb", "Rh", "Sb", "Rh", "Sb", "Rh", "Rh", "Rh", "Rh", "Sb", "Sb", "Rh", "Rh", "Sb", "Rh", "Rh", "Rh", "Sb", "Rh", "Rh", "Rh", "Sb", "Sb", "Rh", "Rh", "Sb", "Rh", "Rh", "Rh", "Sb", "Rh"], "cartesian_positions_angstrom": [[-2.197, 6.731, -15.678], [0.237, 0.68, -15.641], [-1.567, 3.2, -15.558], [0.444, 5.286, -15.575], [-4.044, 3.966, -15.453], [1.72, 2.904, -15.353], [-1.5, 5.306, -13.654], [-1.131, 1.19, -13.558], [-3.996, 5.762, -13.543], [-2.993, 8.737, -13.284], [-0.242, 7.555, -13.254], [0.252, 3.47, -13.243], [-3.166, 4.944, -11.202], [-3.096, 8.1, -11.193], [-3.119, 3.081, -11.185], [0.017, 3.117, -11.124], [-3.089, 9.934, -11.073], [-0.0, 4.949, -11.063], [-1.565, 7.459, -10.363], [-4.634, 7.48, -10.356], [-1.56, 2.518, -10.338], [-1.59, 5.565, -10.328], [1.553, 5.606, -10.298], [-4.655, 5.601, -10.286], [-1.557, 8.05, -8.541], [1.563, 3.089, -8.534], [-1.557, 3.086, -8.53], [-1.569, 4.978, -8.499], [-4.655, 4.974, -8.486], [1.555, 4.98, -8.482], [-0.008, 5.572, -7.628], [0.002, 0.603, -7.618], [-3.109, 5.573, -7.614], [0.004, 2.505, -7.63], [-0.004, 7.472, -7.628], [-3.105, 7.473, -7.624], [-3.106, 4.984, -5.817], [-3.107, 3.086, -5.834], [0.001, 0.013, -5.818], [-3.105, 8.062, -5.832], [-0.002, 4.986, -5.822], [0.001, 3.088, -5.835], [-1.553, 7.475, -4.931], [-1.553, 5.576, -4.931], [1.553, 2.501, -4.931], [-4.659, 5.576, -4.931], [-1.553, 2.501, -4.931], [1.553, 5.576, -4.931], [-1.553, 4.988, -3.138], [-1.553, 3.089, -3.138], [-4.659, 4.988, -3.138], [-1.553, 8.062, -3.138], [1.553, 4.988, -3.138], [1.553, 3.089, -3.138], [-3.106, 2.501, -2.242], [0.0, 5.576, -2.242], [-3.106, 7.475, -2.242], [-3.106, 5.576, -2.242], [0.0, 2.501, -2.242], [0.0, 0.602, -2.242], [0.0, 4.988, -0.448], [0.0, 3.089, -0.448], [-3.106, 4.988, -0.448], [-3.106, 3.089, -0.448], [0.0, 0.014, -0.448], [-3.106, 8.062, -0.448], [-1.553, 2.501, 0.448], [1.553, 5.576, 0.448], [-1.553, 7.475, 0.448], [-1.553, 5.576, 0.448], [1.553, 2.501, 0.448], [-4.659, 5.576, 0.448], [1.553, 4.988, 2.242], [1.553, 3.089, 2.242], [-1.553, 4.988, 2.242], [-1.553, 3.089, 2.242], [-4.659, 4.988, 2.242], [-1.553, 8.062, 2.242], [0.0, 2.501, 3.138], [0.0, 0.602, 3.138], [-3.106, 2.501, 3.138], [0.0, 5.576, 3.138], [-3.106, 7.475, 3.138], [-3.106, 5.576, 3.138], [0.0, 0.014, 4.931], [-3.106, 8.062, 4.931], [0.0, 4.988, 4.931], [0.0, 3.089, 4.931], [-3.106, 4.988, 4.931], [-3.106, 3.089, 4.931], [1.557, 2.498, 5.815], [-4.658, 5.572, 5.836], [-1.555, 2.5, 5.816], [1.551, 5.575, 5.834], [-1.554, 7.477, 5.828], [-1.552, 5.579, 5.835], [1.547, 4.983, 7.616], [-1.547, 4.991, 7.618], [-4.655, 4.984, 7.622], [1.56, 3.083, 7.616], [-1.553, 3.092, 7.616], [-1.556, 8.062, 7.647], [0.004, 2.488, 8.466], [-0.007, 0.588, 8.519], [-3.094, 5.569, 8.53], [-0.002, 5.591, 8.539], [0.007, 7.484, 8.515], [-3.114, 7.46, 8.524], [0.016, 3.132, 10.244], [-3.107, 9.902, 10.297], [-0.003, 5.017, 10.325], [-3.098, 5.012, 10.324], [-3.066, 3.102, 10.349], [-3.16, 8.019, 10.37], [-4.672, 5.521, 11.136], [-1.468, 2.495, 11.136], [1.562, 5.598, 11.163], [1.464, 2.407, 11.213], [-1.544, 5.68, 11.26], [-1.555, 7.611, 11.282], [-4.725, 4.563, 13.081], [-1.725, 4.557, 13.097], [2.04, 5.438, 13.265], [0.141, 2.78, 13.404], [-1.226, 7.646, 14.916], [0.0, 5.336, 14.937], [-4.742, 6.542, 15.197], [-3.544, 8.807, 15.209], [-2.878, 4.839, 15.316], [0.14, 7.386, 17.162], [-2.72, 6.918, 17.224], [-1.312, 4.444, 17.227], [1.893, 5.484, 17.191], [-4.895, 4.865, 17.237], [0.837, 3.075, 17.226], [-1.338, 7.714, 19.278], [0.013, 5.346, 19.298], [-0.988, 2.356, 19.299], [-2.855, 4.79, 19.267], [-4.691, 6.621, 19.331], [-3.574, 9.012, 19.321], [0.122, 7.4, 21.374], [-2.742, 6.836, 21.376], [-1.398, 4.474, 21.386], [1.957, 5.568, 21.394], [-4.846, 4.875, 21.417], [0.835, 3.191, 21.402], [-1.379, 7.766, 23.429], [-0.012, 5.326, 23.436], [-0.993, 2.334, 23.487], [-2.83, 4.809, 23.529], [-4.682, 6.672, 23.482], [-3.584, 9.088, 23.506]]}, "structure_relaxed_in_r2scan": {"lattice_angstrom": [[3.106, 4.974, 0.0], [-6.212, 4.974, 0.0], [-3.254, 1.59, 41.09]], "species": ["Rh", "Rh", "Rh", "Rh", "Sb", "Sb", "Sb", "Sb", "Rh", "Rh", "Rh", "Rh", "Al", "N", "N", "N", "Al", "Al", "Al", "Al", "Al", "N", "N", "N", "N", "N", "N", "Al", "Al", "Al", "N", "N", "N", "Al", "Al", "Al", "Al", "N", "Al", "N", "Al", "N", "Al", "N", "Al", "N", "Al", "N", "Al", "N", "Al", "N", "Al", "N", "Al", "N", "Al", "N", "Al", "N", "Al", "N", "Al", "N", "Al", "N", "Al", "N", "Al", "N", "Al", "N", "Al", "N", "Al", "N", "Al", "N", "Al", "N", "Al", "N", "Al", "N", "Al", "N", "Al", "N", "Al", "N", "Al", "N", "Al", "N", "Al", "N", "Al", "Al", "Al", "N", "N", "N", "Al", "N", "N", "N", "Al", "Al", "N", "Al", "Al", "Al", "N", "N", "N", "Al", "N", "Al", "N", "Al", "Rh", "Sb", "Sb", "Rh", "Sb", "Rh", "Sb", "Rh", "Rh", "Rh", "Rh", "Sb", "Sb", "Rh", "Rh", "Sb", "Rh", "Rh", "Rh", "Sb", "Rh", "Rh", "Rh", "Sb", "Sb", "Rh", "Rh", "Sb", "Rh", "Rh", "Rh", "Sb", "Rh"], "cartesian_positions_angstrom": [[-2.138, 6.707, -15.645], [0.27, 0.764, -15.589], [-1.602, 3.265, -15.532], [0.522, 5.214, -15.584], [-4.079, 3.972, -15.496], [1.796, 2.89, -15.394], [-1.453, 5.255, -13.676], [-1.184, 1.216, -13.565], [-3.954, 5.729, -13.568], [-3.038, 8.838, -13.277], [-0.258, 7.552, -13.257], [0.272, 3.362, -13.25], [-3.176, 4.951, -11.234], [-3.092, 8.128, -11.169], [-3.124, 3.09, -11.168], [0.022, 3.126, -11.102], [-3.082, 9.96, -11.076], [0.001, 4.958, -11.088], [-1.569, 7.464, -10.368], [-4.625, 7.494, -10.349], [-1.563, 2.532, -10.338], [-1.593, 5.566, -10.333], [1.551, 5.618, -10.294], [-4.648, 5.616, -10.27], [-1.556, 8.054, -8.528], [1.562, 3.1, -8.515], [-1.557, 3.094, -8.516], [-1.569, 4.986, -8.519], [-4.653, 4.978, -8.498], [1.554, 4.99, -8.496], [-0.009, 5.576, -7.626], [0.003, 0.608, -7.616], [-3.107, 5.576, -7.612], [0.004, 2.51, -7.634], [-0.005, 7.476, -7.633], [-3.105, 7.477, -7.626], [-3.105, 4.985, -5.826], [-3.107, 3.086, -5.827], [0.0, 0.014, -5.827], [-3.105, 8.063, -5.824], [-0.002, 4.987, -5.831], [0.0, 3.089, -5.827], [-1.553, 7.475, -4.931], [-1.553, 5.576, -4.931], [1.553, 2.501, -4.931], [-4.659, 5.576, -4.931], [-1.553, 2.501, -4.931], [1.553, 5.576, -4.931], [-1.553, 4.988, -3.138], [-1.553, 3.089, -3.138], [-4.659, 4.988, -3.138], [-1.553, 8.062, -3.138], [1.553, 4.988, -3.138], [1.553, 3.089, -3.138], [-3.106, 2.501, -2.242], [0.0, 5.576, -2.242], [-3.106, 7.475, -2.242], [-3.106, 5.576, -2.242], [0.0, 2.501, -2.242], [0.0, 0.602, -2.242], [0.0, 4.988, -0.448], [0.0, 3.089, -0.448], [-3.106, 4.988, -0.448], [-3.106, 3.089, -0.448], [0.0, 0.014, -0.448], [-3.106, 8.062, -0.448], [-1.553, 2.501, 0.448], [1.553, 5.576, 0.448], [-1.553, 7.475, 0.448], [-1.553, 5.576, 0.448], [1.553, 2.501, 0.448], [-4.659, 5.576, 0.448], [1.553, 4.988, 2.242], [1.553, 3.089, 2.242], [-1.553, 4.988, 2.242], [-1.553, 3.089, 2.242], [-4.659, 4.988, 2.242], [-1.553, 8.062, 2.242], [0.0, 2.501, 3.138], [0.0, 0.602, 3.138], [-3.106, 2.501, 3.138], [0.0, 5.576, 3.138], [-3.106, 7.475, 3.138], [-3.106, 5.576, 3.138], [0.0, 0.014, 4.931], [-3.106, 8.062, 4.931], [0.0, 4.988, 4.931], [0.0, 3.089, 4.931], [-3.106, 4.988, 4.931], [-3.106, 3.089, 4.931], [1.556, 2.501, 5.824], [-4.658, 5.575, 5.83], [-1.555, 2.503, 5.826], [1.55, 5.578, 5.827], [-1.555, 7.481, 5.839], [-1.551, 5.582, 5.828], [1.545, 4.994, 7.622], [-1.547, 5.002, 7.623], [-4.658, 4.996, 7.63], [1.557, 3.094, 7.612], [-1.556, 3.102, 7.615], [-1.561, 8.072, 7.645], [0.004, 2.505, 8.486], [-0.011, 0.605, 8.508], [-3.094, 5.585, 8.515], [-0.002, 5.605, 8.532], [0.0, 7.499, 8.53], [-3.12, 7.476, 8.544], [0.012, 3.157, 10.243], [-3.109, 9.931, 10.303], [0.0, 5.041, 10.337], [-3.102, 5.04, 10.325], [-3.077, 3.128, 10.337], [-3.172, 8.046, 10.364], [-4.672, 5.563, 11.103], [-1.479, 2.532, 11.143], [1.569, 5.638, 11.161], [1.453, 2.438, 11.261], [-1.548, 5.701, 11.248], [-1.567, 7.637, 11.3], [-4.722, 4.559, 13.058], [-1.735, 4.581, 13.092], [2.078, 5.467, 13.264], [0.224, 2.876, 13.468], [-1.284, 7.652, 14.927], [0.027, 5.41, 14.888], [-4.675, 6.503, 15.215], [-3.593, 8.802, 15.174], [-2.873, 4.743, 15.302], [0.139, 7.378, 17.13], [-2.717, 6.777, 17.228], [-1.295, 4.387, 17.22], [1.878, 5.466, 17.225], [-4.945, 4.78, 17.185], [0.859, 3.046, 17.22], [-1.344, 7.669, 19.267], [0.007, 5.352, 19.288], [-0.935, 2.296, 19.302], [-2.864, 4.696, 19.259], [-4.659, 6.567, 19.311], [-3.563, 8.95, 19.319], [0.145, 7.378, 21.358], [-2.719, 6.745, 21.367], [-1.368, 4.411, 21.376], [1.945, 5.51, 21.385], [-4.869, 4.831, 21.382], [0.848, 3.128, 21.395], [-1.358, 7.705, 23.413], [0.004, 5.328, 23.438], [-0.94, 2.29, 23.478], [-2.834, 4.716, 23.493], [-4.65, 6.603, 23.447], [-3.553, 9.01, 23.464]]}}], "notes_on_the_results": {"notes": ["the search could add or remove atoms at the chemical potentials given, as if from a reservoir, and the interface energy includes what that gained; had the two crystals been their only source, with pure elements left over, the same cells would give 2.31 J/m², or less if those elements reacted in turn"]}, "run_times": ["structure search with the learned potential PET-MAD (153 atoms): 828 s on 16 vCPUs (AMD EPYC).", "r²SCAN relaxation in our DFT code (153 atoms): 161 s on 16 vCPUs (Intel Xeon).", "r²SCAN single point in our DFT code (153 atoms): 1,736 s on 16 vCPUs (Intel Xeon)."]}